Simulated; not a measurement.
{"formula": "Li2CdO2", "space_group": "P-3m1", "property": "orbital make-up of the electronic states", "method": {"name": "r²SCAN, with Löwdin's projections of the states", "program": "our DFT code", "known_error": "In our tests on 61 crystals, our DFT code and VASP agreed within 0.05 eV on a centre and 1 point on a share nine times in ten, but another choice of orbitals often changes a share by 10 to 60% of itself, and typically moves a centre by 0.1 eV, or by 0.3 for an early metal's d and 0.7 for a metal's p."}, "notes": ["Our DFT code projects the states on free atoms' orbitals, made orthogonal by Löwdin's method, and our own script averages over energy, so counts and shares are approximate.", "A shell's centre is the mean energy of the middle 80% of its filled states, over all its element's atoms, and its marks are the means around their 10% and 90% points. Its count includes its share of the bonds, so a formally empty shell has one too.", "What a shell has below the lowest energy that is counted, as in the 2s bands of N, O and F, is left out, so its count can be short.", "In our tests against measurement (in arXiv:1505.05245 and arXiv:2007.11150), r²SCAN put the d states of Zn and Cd 1.6 to 3.2 eV too high.", "Energies are from the valence-band top, and states are counted down to −12 eV, or −17 for Cd 4d. A shell may have gaps between its marks, so its centre is a mean and needn't be a level. Weight in a distant band can pull a mark far out, and the centre too.", "The shares of the highest filled and the lowest empty state are means over any states that are degenerate with them. Those within 0.3 eV can differ, since a flatter band nearby can outweigh that state.", "The remaining notes are on the crystal's structure and ground state.", "The gap in r²SCAN is typically 20 to 30% too narrow, by our tests."], "caution": "Some of these results are doubtful; see the notes after them.", "values": {"filled_shells": {"Cd 4d": {"electrons_per_atom": 10.0, "centre_eV": -6.54, "lower_mark_eV": -6.9, "upper_mark_eV": -5.3}, "O 2p": {"electrons_per_atom": 5.4, "centre_eV": -1.57, "lower_mark_eV": -3.9, "upper_mark_eV": -0.3}}, "shares_within_0.3_eV_of_the_valence_band_top_percent": {"O 2p": 91, "Cd 4d": 7, "the rest": 2}, "shares_within_0.3_eV_of_the_conduction_band_bottom_percent": {"O 2p": 19, "the rest": 81}, "shares_of_the_highest_filled_state_percent": {"O 2p": 92, "Cd 4d": 7, "the rest": 1}, "shares_of_the_lowest_empty_state_percent": {"O 2p": 14, "the rest": 86}}, "structure": {"cell": {"a": 3.279, "c": 5.421}, "sites": [["Li", "2d", "1/3", "2/3", 0.3732], ["Cd", "1a", 0, 0, 0], ["O", "2d", "1/3", "2/3", 0.7381]], "relaxed_in": "r²SCAN", "starting_structure": "a calculated one, made by putting other elements into a structure from the Materials Project or the Crystallography Open Database and relaxing it with the learned potential PET-OMat"}, "ground_state": {"method": "r²SCAN", "program": "our DFT code", "energy_above_hull_meV_per_atom": 0, "magnetic_order": "none"}, "notes_on_the_results": {"notes": ["The rest of the states lies in shells that aren't named, such as most elements' outer s, or in no orbital, as between the atoms. At the conduction-band bottom it is so large that the named shells are a poor description. Most metals' empty p shells aren't projected on, so their neighbours' counts and shares take in part of that weight."]}, "run_times": {"this_property": ["Our DFT code, r²SCAN single point with density of states (5 atoms, 405 k-points, 4,000-point k-mesh for the density of states): 8 s on 4 vCPUs (AMD EPYC)."]}}